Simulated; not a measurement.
{"formula": "AgCuSc2O4", "space_group": "P-6m2", "property": "lattice thermal conductivity", "of": {"temperature_K": 300}, "method": {"name": "the phonons' Boltzmann equation with three-phonon, four-phonon and isotope scattering, and wave-like tunnelling between branches, on forces from r²SCAN", "program": "The DFT code, phono3py 4.13 and FourPhonon 1.3, with our own scripts for the force constants", "known_error": "In our test of r²SCAN near 300 K on 44 crystals that are bonded in three dimensions, it lay typically 13% above single crystals' measured values and 50% above polycrystals', and one in ten was off by a factor of 2."}, "notes": ["Ag and Cu are ordered here on sites with like surroundings, over which a real sample may mix them at random. The conductivity is the ordered model's. Scattering by disorder is left out, so the disordered alloy's may be several times lower, above all where it mixes unlike masses.", "The conductivity is a mean over directions, for the perfect lattice as it is at 0 K, whether or not that survives to this temperature.", "The force constants were fitted to the forces in 108 randomly displaced supercells, with Born charges found by perturbation theory with r²SCAN.", "The strongest bonds set the cubic forces' share, which says little of a loosely held atom.", "The carriers' medians are weighted by the heat that each mode carries, and that of the free path needn't be the product of the other two. These medians follow whichever modes still carry the heat, so more scattering can raise them.", "Branches are counted from the lowest at each wavevector.", "The phonons' mesh has 1,445 wavevectors, and a listed mode's share of the heat is that of all its equivalent wavevectors together. The modes nearest Γ also stand for the longer waves that the mesh misses, so their shares, and those of the lowest frequencies, depend on the mesh.", "Tunnelling between branches is in the conductivity, and is left out of the shares of the heat and of the medians.", "The grains' walls are taken to scatter every phonon. The values by axis within one grain include tunnelling.", "An element's sites are numbered in the order in which the structure lists them.", "Wavevectors q are in the reciprocal axes of the conventional cell.", "The remaining notes are on the crystal's structure and ground state.", "r²SCAN binds monovalent Cu in oxides too weakly against divalent Cu and the metal, by about 0.1 eV for each Cu atom in our test against measurement. So it makes Cu₂O unstable against CuO and Cu, though the real one is stable.", "r²SCAN puts Cu's and Ag's filled d levels too high, so such a compound's gap is typically 0.8 to 1.5 eV too narrow, and can close."], "structure": {"cell": {"a": 3.21, "c": 11.877}, "sites": [["Ag", "1a", 0, 0, 0], ["Cu", "1d", "1/3", "2/3", 0.5], ["Sc", "2i", "2/3", "1/3", 0.2608], ["O", "2g", 0, 0, 0.1748], ["O", "2h", "1/3", "2/3", 0.3467]], "relaxed_in": "r²SCAN", "starting_structure": "a calculated one from the Open Quantum Materials Database"}, "values": {"conductivity_W_per_m_K": 21, "conductivity_by_axis_W_per_m_K": {"a": 18, "b": 18, "c": 26}, "isotopically_pure_conductivity_W_per_m_K": 21, "conductivity_in_100_nm_grains_W_per_m_K": 12, "conductivity_by_axis_within_one_100_nm_grain_W_per_m_K": {"a": 11, "b": 11, "c": 13}, "frequency_below_which_heat_is_carried_in_100_nm_grains_cm-1": {"50%": 136, "90%": 314}, "percent_of_heat_by_the_lowest_three_branches_in_100_nm_grains": 16, "lattice_thermal_diffusivity_mm2_per_s": 8.4, "isochoric_heat_capacity_MJ_per_m3_K": 2.48, "heat_carriers": {"median_free_path_nm": 62, "median_speed_km_per_s": 3.8, "median_lifetime_ps": 19, "percent_of_heat_capacity_that_carries_half_the_heat": 1.7}, "frequency_below_which_heat_is_carried_cm-1": {"50%": 94, "90%": 262}, "percent_of_heat_by_frequency_cm-1": {"0 to 50": 30, "50 to 100": 23, "100 to 150": 21, "150 to 200": 11, "200 to 250": 5, "250 to 300": 4, "300 to 350": 3, "over 350": 4}, "percent_of_heat_by_branch": {"1": 16, "2": 12, "3": 5, "4": 10, "5": 15, "6": 11, "7 to 24": 32}, "modes_that_carry_the_most_heat": [{"branch": 4, "at": "q = (1/17, 0, 1/5)", "equivalent_wavevectors": 12, "frequency_cm-1": 53, "speed_km_per_s": 6.1, "lifetime_ps": 43, "percent_of_heat": 3.9}, {"branch": 2, "at": "q = (1/17, 0, 1/5)", "equivalent_wavevectors": 12, "frequency_cm-1": 36, "speed_km_per_s": 3.5, "lifetime_ps": 110, "percent_of_heat": 3.5}, {"branch": 1, "at": "q = (1/17, 0, 1/5)", "equivalent_wavevectors": 12, "frequency_cm-1": 28, "speed_km_per_s": 3.3, "lifetime_ps": 110, "percent_of_heat": 3.0}, {"branch": 2, "at": "q = (1/17, 0, 0)", "equivalent_wavevectors": 6, "frequency_cm-1": 26, "speed_km_per_s": 3.4, "lifetime_ps": 140, "percent_of_heat": 2.5}, {"branch": 2, "at": "q = (1/17, 1/17, 1/5)", "equivalent_wavevectors": 12, "frequency_cm-1": 44, "speed_km_per_s": 4.4, "lifetime_ps": 59, "percent_of_heat": 2.3}, {"branch": 5, "at": "q = (0, 0, 1/5)", "equivalent_wavevectors": 2, "frequency_cm-1": 48, "speed_km_per_s": 8.4, "lifetime_ps": 79, "percent_of_heat": 2.3}, {"branch": 1, "at": "q = (2/17, 0, 1/5)", "equivalent_wavevectors": 12, "frequency_cm-1": 46, "speed_km_per_s": 4.3, "lifetime_ps": 64, "percent_of_heat": 2.3}, {"branch": 1, "at": "q = (1/17, 0, 0)", "equivalent_wavevectors": 6, "frequency_cm-1": 11, "speed_km_per_s": 2.0, "lifetime_ps": 290, "percent_of_heat": 1.8}], "heat_capacity_weighted_anharmonic_linewidth_percent_of_frequency": 2.3, "that_linewidth_without_four_phonon_scattering_percent": 1.1, "cubic_forces_at_classical_thermal_displacements_percent_of_harmonic": 18, "four_phonon_percent_of_heat_carrying_phonons_scattering": 13, "tunnelling_percent_of_conductivity": 1}, "ground_state": {"method": "r²SCAN", "program": "dft", "energy_above_hull_meV_per_atom": 59, "magnetic_order": "none"}, "notes_on_the_results": {"notes": ["The conductivity would be 25% higher without four-phonon scattering, and 1% lower in the relaxation-time approximation.", "Our own correction for the longest sound waves, which phono3py's mesh samples poorly, gives 8% of the conductivity.", "By the fitted force constants, the lowest optical mode at Γ is 46 cm⁻¹, moving the atoms mostly perpendicular to c, with 60% of its kinetic energy on Sc and 40% on O (20% on O1 and 20% on O2); and the lowest mode of the waves that double the cell, at A, is 22 cm⁻¹, moving the atoms mostly perpendicular to c, with 40% of its kinetic energy on Sc, 31% on Cu and 28% on O (14% on O2 and 14% on O1). Under 40 cm⁻¹ the fit can be off by tens of cm⁻¹, and can hide a weak instability. A mode can be low because its atoms are heavy, so these shares needn't show which atom is held most loosely.", "A separate calculation of its harmonic spectrum, by frozen waves, found no imaginary mode at its own wavevectors."]}, "run_times": {"this_property": ["Drawing of randomly displaced supercells: 1 s on 4 vCPUs (AMD EPYC).", "r²SCAN single point, 112 runs: from 9 s (24 atoms, 8 k-points) to 29 s (40 atoms, 12 k-points) on 4 vCPUs (AMD EPYC), summing to 28 min.", "r²SCAN DFPT permittivity and Born charges with their ground state (8 atoms, 243 k-points, further k-points of its own for the field's response): 22 s on 16 vCPUs (Intel Xeon).", "phono3py and FourPhonon, phonon Boltzmann transport with three-phonon scattering and randomly sampled four-phonon processes, after a fit of force constants to given forces (8 atoms, 1,445 three-phonon q-points): 4.6 min on 16 vCPUs (AMD EPYC).", "Together these used 3.2 vCPU-hours."]}}